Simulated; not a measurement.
{"formula": "Ba2SmSbO6", "space_group": "Fm-3m", "property": "Seebeck coefficient against doping and temperature", "of": {"carriers": "electrons"}, "method": {"name": "Boltzmann equation at a constant relaxation time, on HSE06's bands without spin–orbit coupling, as our own script fitted them to its levels and r²SCAN's", "program": "Our DFT code and BoltzTraP2 26.3.1", "known_error": "In our only tests with gaps over 1 eV in r²SCAN, on three oxides and TiCoSb, whose gaps reach 2.2 eV, it fell short of all 14 measured coefficients, typically by a third. Those tests were with spin–orbit coupling."}, "notes": ["BoltzTraP2 interpolated the bands from 68 k-points that symmetry leaves distinct, and misses further points near the edges by about 1 meV.", "Each mass is that of one parabolic band with as many electrons and the same conductivity or Seebeck coefficient.", "While one sign of carrier conducts, the coefficient depends on how the relaxation time changes with energy, and not on its length. The second set of values has scattering in proportion to the density of states, which in doped crystals missed measurements by more, nearly always falling short, and sometimes had the wrong sign.", "Doping only moves the Fermi level in the static crystal's bands, which is crude at 10²¹ per cm³. Phonon drag and polarons are left out, and whether the crystal can be so doped or so heated isn't calculated.", "The remaining notes are on the crystal's structure and ground state.", "Sm is calculated as trivalent, with its 4f electrons held in the core, so their moment and levels are left out. Its PAW file is pslibrary's, regenerated with an added f projector that was set by agreement with VASP.", "Sm's empty 4f level may really lie below the conduction band, and narrow the gap.", "The gap in r²SCAN is usually too narrow, unless a real 4f level lies inside it.", "The ground state's values with spin–orbit coupling are our DFT code's without it, plus the changes that VASP finds in r²SCAN, since our DFT code can't add it with our PAW files that hold 4f electrons in the core."], "caution": "Some of these results are doubtful; see the notes after them.", "structure": {"cell": {"a": 8.537}, "sites": [["Ba", "8c", 0.25, 0.25, 0.25], ["Sm", "4a", 0, 0, 0], ["Sb", "4b", 0.5, 0.5, 0.5], ["O", "24e", 0.267, 0, 0]], "relaxed_in": "r²SCAN", "starting_structure": "a measured one from the Crystallography Open Database"}, "values": {"net_doping_per_cm3": [1e+18, 1e+19, 1e+20, 1e+21], "seebeck_coefficient_microvolt_per_K": {"300 K": [-366, -179, -53, null], "600 K": [-461, -268, -118, -79], "900 K": [-541, -346, -187, -110]}, "seebeck_coefficient_with_scattering_by_density_of_states_microvolt_per_K": {"300 K": [-316, -138, -27, null], "600 K": [-404, -212, -50, -9], "900 K": [-455, -260, -82, -7]}, "conductivity_over_relaxation_time_1e18_per_ohm_m_s": {"300 K": [0.074, 0.74, 6.8, null], "600 K": [0.071, 0.71, 6.6, 51], "900 K": [0.067, 0.66, 6.2, 49]}, "fermi_level_above_the_conduction_band_bottom_eV": {"300 K": [-0.04, 0.03, 0.2, null], "600 K": [-0.15, -0.02, 0.18, 0.49], "900 K": [-0.27, -0.09, 0.14, 0.47]}, "conductivity_mass_in_electron_masses": {"300 K": [0.38, 0.38, 0.42, null], "600 K": [0.4, 0.4, 0.43, 0.55], "900 K": [0.42, 0.43, 0.45, 0.57]}, "seebeck_mass_in_electron_masses": {"300 K": [0.37, 0.37, 0.39, null], "600 K": [0.39, 0.39, 0.48, 1.4], "900 K": [0.48, 0.49, 0.62, 1.3]}, "highest_power_factor_over_relaxation_time_1e10_W_per_m_K2_s": {"300 K": 9.7, "600 K": 32, "900 K": 59}, "doping_at_that_power_factor_per_cm3": {"300 K": 9e+20, "600 K": 1e+21, "900 K": 1e+21}, "seebeck_coefficient_at_that_power_factor_microvolt_per_K": {"300 K": -44, "600 K": -79, "900 K": -110}, "with_a_coefficient_of_at_least_100_microvolt_per_K": {"highest_power_factor_over_relaxation_time_1e10_W_per_m_K2_s": {"300 K": 2.5, "600 K": 24}, "doping_at_that_power_factor_per_cm3": {"300 K": 2e+19, "600 K": 4e+20}, "seebeck_coefficient_at_that_power_factor_microvolt_per_K": {"300 K": -131, "600 K": -100}}, "gap_of_these_bands_eV": 5.71}, "ground_state": {"method": "r²SCAN", "program": "our DFT code", "energy_above_hull_meV_per_atom": 0, "magnetic_order_without_4f_moments": "none"}, "notes_on_the_results": {"notes": ["The bands are r²SCAN's, corrected by a fit to HSE06's own levels at 52 k-points. Near the edges the fit misses a point that is left out of it by about 1 meV, on average.", "The bands have a gap of 5.71 eV, against a gap of 4.79 eV in r²SCAN. The 4f electrons of Sm are held in the core. That leaves out their moments, which would scatter the carriers, and their levels, which may lie in the gap and trap them.", "Within 0.3 eV of their bottom, the conduction bands have minima at Γ (one valley).", "These bands leave out spin–orbit coupling, which our DFT code can't give with the PAW files that we made to hold 4f in the core. It would change the coefficient wherever it splits or moves a band's edge. In VASP's r²SCAN, the bands have a gap of 4.77 eV with it, and a gap of 4.78 eV without.", "A null Seebeck coefficient at one doping is where the Fermi level would lie over 0.5 eV beyond the gap, which wasn't calculated.", "The highest power factor is sought among the dopings of 10¹⁷ to 10²¹ per cm³ that give the coefficient the carriers' own sign, and leave the Fermi level within 0.5 eV of the gap. At 300, 600 and 900 K it is still rising at one of those limits. At 300 and 600 K its coefficient is under 100 μV/K in size, so the carriers' own conduction of heat would leave a poor thermoelectric."]}, "run_times": {"this_property": ["Our DFT code, r²SCAN single point with band energies, 5 runs (10 atoms, 4×4×4 k-mesh): from 5 s (bands at 4 k-points) to 14 s (bands at 63 k-points) on 4 vCPUs (Intel Xeon), summing to 36 s.", "Gaussian-process model of a hybrid's correction to the bands, 3 runs: 1 to 2 s each on 4 vCPUs (Intel Xeon), summing to 4 s.", "Our DFT code, HSE06 single point with band energies, 2 runs (10 atoms, 3×3×3 k-mesh, light settings): 75 s (bands at 20 k-points) and 99 s (bands at 28 k-points) on 16 vCPUs (AMD EPYC).", "BoltzTraP2, band interpolation and Boltzmann transport (10 atoms, 15 bands, 68 irreducible k-points): 6 s on 4 vCPUs (Intel Xeon).", "BoltzTraP2, band interpolation and search for valleys (10 atoms, 15 bands, 68 irreducible k-points): 2 s on 4 vCPUs (Intel Xeon).", "Together these used 50 vCPU-minutes."]}}